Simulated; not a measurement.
{"formula": "CaCuPdF6", "space_group": "P4_2nm", "property": "magnetic ground state among collinear orders", "method": {"name": "r²SCAN+U (U = 3 eV on Cu)", "program": "dft", "known_error": "It can choose the wrong order, or give one to a crystal that really has none, and on three antiferromagnets of divalent Cu in our tests, r²SCAN with a U made the strongest coupling 1.3 to 1.9 times the measured one. Its competing phases and elements may have used any of our builds. Put on one zero, their energies agreed within 0.13 meV per atom in nine of ten, but about one magnetic run in fifty ended in another state."}, "notes": ["The moments are spins alone, and a site's is that within a sphere whose radius is about 0.4 of its atom's shortest bond.", "A label such as F1 counts that element's sites, in the structure's order.", "Where Cu is beyond divalent, the gap and the moments can be false: r²SCAN with a U gave both to LaCuO₃, whose films are paramagnetic metals (Wang et al., arXiv:2504.07369, 2025)."], "caution": "Some of these results are doubtful; see the notes after them.", "values": {"magnetic_order": "antiferromagnetic", "kind_of_order_is_decided_in_this_method": true, "net_moment_μB_per_formula_unit": 0.0, "site_moments_μB": {"Cu": [0.81, -0.81], "Pd": [1.4, -1.4], "F1": [0.09, -0.09], "F2": [0.05, -0.05]}, "list_of_orders": [{"order": "the ground state's order (spins opposed in none of the Cu–Pd pairs at 3.42 Å, all at 3.85 Å and none of the Cu–Cu pairs at 4.91 Å)", "energy_meV_per_magnetic_atom": -26}, {"order": "Cu opposed to Pd (spins opposed in all of the Cu–Pd pairs at 3.42 Å, all at 3.85 Å and none of the Cu–Cu pairs at 4.91 Å)", "energy_meV_per_magnetic_atom": -24}, {"order": "spins opposed in none of the Cu–Pd pairs at 3.42 Å, half at 3.85 Å and all of the Cu–Cu pairs at 4.91 Å", "energy_meV_per_magnetic_atom": -20}, {"order": "parallel spins", "energy_meV_per_magnetic_atom": 0}]}, "structure": {"cell": {"a": 4.915, "c": 10.122}, "sites": [["Ca", "2a", 0, 0, 0], ["Cu", "2a", 0, 0, 0.334], ["Pd", "2a", 0, 0, 0.6704], ["F", "4c", 0.1842, 0.1842, 0.4971], ["F", "4c", 0.1935, 0.1935, 0.1777], ["F", "4c", 0.2223, 0.2223, 0.8316]], "relaxed_in": "r²SCAN+U (U = 3 eV on Cu)", "starting_structure": "a calculated one from the Alexandria database"}, "ground_state": {"method": "r²SCAN+U", "program": "dft", "energy_above_hull_meV_per_atom": 68}, "notes_on_the_results": {"notes": ["By their coarse meshes of k-points, the list's energies can be several meV off.", "Spins are parallel out to 3.41 Å, and opposed in all of the Cu–Pd pairs at 3.85 Å and in none of the Cu–Cu pairs at 4.91 Å. The spins form alternating (100) layers, 2.5 Å apart.", "This is the lowest state found from 16 collinear starts. The list's distances and energies, per Cu or Pd atom, are from rougher runs with fewer k-points, on the structure relaxed from parallel spins. With the two compared states relaxed and with the full k-points, this state lies 28 meV per Cu or Pd atom below parallel spins. The list leaves out further states, from −18.1 up.", "The electrons with a U may settle in several states, and this is the lowest that a search found in this cell.", "The crystal has moments on Pd, which has no U, and in our tests on such compounds the gap in r²SCAN+U was typically a third of HSE06's."]}}